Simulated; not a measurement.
{"formula": "HgBe2In2I6", "space_group": "P-1", "property": "orbital make-up of the electronic states", "method": {"name": "r²SCAN+rVV10, with Löwdin's projections of the states", "program": "our DFT code", "known_error": "In our tests on 61 crystals, our DFT code and VASP agreed within 0.05 eV on a centre and 1 point on a share nine times in ten, but another choice of orbitals often changes a share by 10 to 60% of itself, and typically moves a centre by 0.1 eV, or by 0.3 for an early metal's d and 0.7 for a metal's p."}, "notes": ["Our DFT code projects the states on free atoms' orbitals, made orthogonal by Löwdin's method, and our own script averages over energy, so counts and shares are approximate.", "A shell's centre is the mean energy of the middle 80% of its filled states, over all its element's atoms, and its marks are the means around their 10% and 90% points. Its count includes its share of the bonds, so a formally empty shell has one too.", "Energies are from the valence-band top, and states are counted down to −17 eV. A shell may have gaps between its marks, so its centre is a mean and needn't be a level. Weight in a distant band can pull a mark far out, and the centre too.", "The shares of the highest filled and the lowest empty state are means over any states that are degenerate with them. Those within 0.3 eV can differ, since a flatter band nearby can outweigh that state.", "The rest of the states lies in shells that aren't named, such as most elements' outer s, or in no orbital, as between the atoms. Most metals' empty p shells aren't projected on, so their neighbours' counts and shares take in part of that weight.", "These states are calculated without spin–orbit coupling, which would split Hg 5d, I 5p and In 5p.", "The remaining notes are on the crystal's structure and ground state.", "The gap of a halide in r²SCAN+rVV10 is typically 25 to 35% too narrow, by our tests."], "caution": "The crystal's structure or ground state is in some doubt; see the notes after the results.", "values": {"filled_shells": {"Hg 5d": {"electrons_per_atom": 10.0, "centre_eV": -5.65, "lower_mark_eV": -6.0, "upper_mark_eV": -5.4}, "In 5s": {"electrons_per_atom": 1.9, "centre_eV": -3.15, "lower_mark_eV": -5.5, "upper_mark_eV": -0.3}, "In 5p": {"electrons_per_atom": 1.1, "centre_eV": null, "lower_mark_eV": null, "upper_mark_eV": -1.4}, "I 5p": {"electrons_per_atom": 5.1, "centre_eV": -2.63, "lower_mark_eV": -4.8, "upper_mark_eV": -1.2}}, "shares_within_0.3_eV_of_the_valence_band_top_percent": {"I 5p": 38, "In 5s": 36, "In 5p": 3, "the rest": 23}, "shares_within_0.3_eV_of_the_conduction_band_bottom_percent": {"In 5p": 73, "I 5p": 8, "In 5s": 2, "the rest": 18}, "shares_of_the_highest_filled_state_percent": {"In 5s": 35, "I 5p": 35, "In 5p": 3, "the rest": 27}, "shares_of_the_lowest_empty_state_percent": {"In 5p": 74, "I 5p": 6, "In 5s": 2, "the rest": 18}}, "structure": {"cell": {"a": 6.938, "b": 8.787, "c": 7.63, "alpha": 58.39, "beta": 79.61, "gamma": 77.63}, "sites": [["Hg", "1a", 0, 0, 0], ["Be", "2i", 0.4341, 0.796, 0.6168], ["In", "2i", 0.1976, 0.3461, -0.2006], ["I", "2i", 0.0983, 0.7509, 0.701], ["I", "2i", 0.3496, 0.4834, 0.2919], ["I", "2i", 0.5198, -0.0295, 0.7544]], "relaxed_in": "r²SCAN+rVV10", "starting_structure": "a calculated one from the Alexandria database"}, "ground_state": {"method": "r²SCAN+rVV10", "program": "our DFT code", "energy_above_hull_meV_per_atom": 52, "magnetic_order": "none"}, "notes_on_the_results": {"notes": ["Part of In 5p lies far down, among the s bands, which pull its lower mark down to −11.4 eV, and can pull its centre too, which comes out at −3.59 eV, so neither is given as a value.", "The remaining notes are on the crystal's structure and ground state.", "The crystal's relaxation moved far from the starting structure."]}, "run_times": {"this_property": ["Our DFT code, r²SCAN+rVV10 single point with density of states (11 atoms, 4×4×4 k-mesh, 8×8×8 k-mesh for the density of states): 52 s on 16 vCPUs (Intel Xeon)."]}}